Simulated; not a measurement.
{"material": "amorphous SiO₂/largely crystalline HfO₂ with an oxide layer of 50% Ba and 50% Sc", "family": "dipole layers between amorphous silica and largely crystalline hafnia", "design": {"dopant": "Sc", "codopant": "Ba", "share": 50}, "added_cations_1e14_per_cm2": {"Ba": 3.63, "Sc": 3.63}, "method": "Learned potentials made this structure. NEP89 quenched the two films, and PET-MAD relaxed them, and then, with every mass set to 25 u, melted the middle of the stack at 5000 K, held it at 3200 K for 4.5 ps, cooled it to 1400 K in 9 ps and then to 100 K, and relaxed it. r²SCAN at 500 eV (PAW, Γ point, dipole correction) then relaxed it for up to 12 steps, towards 0.12 eV/Å. Atoms tagged 0 stayed where the potentials put them, and those tagged 2 moved as one body. The undoped stacks' and crystalline oxides' values were calculated beforehand in the DFT code, with the same PAW files. A threshold shift is the vacuum step of a blank, which is the same stack with a layer of HfO₂, less this stack's.", "check_against_measurements": "This method missed its check: for six elements, differences between mean shifts were 0.32 V off, where 0.25 was allowed and predicting no change gives 0.44. That supports a large change's direction, and not its size. The other quantities are unchecked. No measured shift was compared for Ba. Measured with Sc alone, in other stacks: −0.05 V for a whole film of its oxide, with fixed charge taken out (Adachi et al., ECS Transactions 11(4), 157, 2007).", "limits": "There is no silicon channel, gate metal or fixed charge, and the layer was put at the interface by hand. The potentials have no explicit long-range electrostatics. PET-MAD's energies favour large dipoles more than r²SCAN's do, so it probably exaggerates differences between layers. The slab's free faces can set its gap. The melt's height is fixed by an assumed volume for each oxide, which the added thickness mostly repeats.", "note": "This is one small glass. Its step scatters from glass to glass by 0.6 to 1.2 V, depending on the layer, so only the mean of many is a prediction. A state's shares are as the DFT code divides it among the atoms, and another division would give other shares.", "zero_of_the_shifts": "The blank only adds HfO₂ to HfO₂, which should shift nothing, yet its vacuum step lies 0.26 ± 0.05 V from that of the stack with no layer, for an unknown cause. So the zero of these shifts is unsure by about that much, and those from the blank were mostly more negative than the measured ones.", "threshold_shift_of_all_cells_V": {"mean": -0.88, "standard_error": 0.081, "cells": 128, "mean_from_the_stack_with_no_layer": -0.615}, "r2SCAN": {"vacuum_step_hafnia_less_silica_eV": 1.141, "slab_gap_eV": 3.167, "highest_filled_state_shares": {"Si": 0.0, "O": 0.95, "Hf": 0.04, "Ba": 0.0, "Sc": 0.0}, "lowest_empty_state_shares": {"Si": 0.21, "O": 0.73, "Hf": 0.0, "Ba": 0.04, "Sc": 0.01}, "threshold_shift_V": -2.513, "largest_force_left_eV_per_angstrom": 0.105, "dopants": {"Ba": {"effective_coordination_number": 4.78, "oxygen_bond_angstrom": 2.644, "share_of_its_oxygens_on_Si": 0.5, "share_of_its_oxygens_on_Hf": 0.39}, "Sc": {"effective_coordination_number": 4.57, "oxygen_bond_angstrom": 2.055, "share_of_its_oxygens_on_Si": 0.29, "share_of_its_oxygens_on_Hf": 0.59}}, "Si_O_Si_bridges": 45, "oxygens_on_one_Si": 6, "O_O_bonds": 0}, "structure_from_the_learned_potentials": {"cell_angstrom": [10.5, 10.5, 29.0], "elements": "Si Si Si O Si O Si O O O O Si Si Si Si O O Si O Si Si O O Si O Si O O Si O O Si O Si O Si Si O Si Si Si O O O O O O O O Si O O O O Si O O O O O O O O O O O O O O O O O O Hf Hf O O O O O O O O O Hf O O O O O O O O Hf O O O Hf O Hf O O Hf O Hf Hf Hf O O O Hf O O Hf Hf O O Hf O O Hf Hf O O O Hf Hf O O Hf Hf O Hf O O O O Hf Hf O O Hf O O O O Ba Ba O O O Sc O Sc Sc O Ba Ba O O O Sc", "tags": "101111000111011101011101101001101000010001110000010101001001000001010111211112112111222122212111221211221122222222112222112121111211212112121221111111111111111111", "positions_angstrom": [[0.587, 8.279, 14.264], [4.583, 10.281, 6.072], [4.559, 6.221, 10.499], [2.528, 0.673, 12.486], [9.044, 7.705, 11.997], [8.287, 4.041, 10.045], [7.96, 3.932, 8.458], [3.571, 0.845, 5.314], [2.392, 4.998, 7.576], [10.479, 0.39, 11.657], [5.732, 6.934, 9.598], [8.327, 5.313, 13.628], [2.43, 1.911, 5.831], [2.604, 1.66, 11.224], [5.039, 3.084, 10.362], [2.889, 0.873, 9.838], [4.439, 0.126, 7.675], [10.488, 1.935, 12.107], [9.932, 1.533, 7.33], [7.762, 3.38, 11.424], [9.54, 10.084, 10.65], [4.308, 6.604, 12.005], [4.771, 2.489, 8.853], [1.741, 0.744, 13.94], [5.036, 4.661, 10.349], [3.667, 1.329, 8.477], [3.123, 6.354, 9.699], [2.744, 3.464, 5.403], [8.448, 7.494, 6.629], [8.083, 6.836, 12.932], [3.844, 2.686, 11.415], [3.612, 7.319, 6.359], [0.533, 1.905, 13.646], [7.721, 10.218, 5.891], [0.664, 5.128, 5.71], [2.115, 6.365, 8.408], [6.062, 6.389, 8.098], [6.431, 2.53, 11.015], [2.249, 4.91, 5.951], [8.604, 1.15, 8.184], [9.87, 1.815, 5.727], [0.947, 9.87, 14.202], [10.476, 9.044, 9.831], [9.198, 6.925, 10.574], [9.361, 3.34, 5.389], [0.924, 1.578, 5.262], [7.606, 2.42, 7.999], [9.434, 7.773, 7.907], [8.337, 8.736, 5.589], [10.056, 7.546, 9.339], [4.711, 6.505, 7.237], [1.221, 2.602, 11.234], [7.852, 10.403, 7.503], [8.516, 9.207, 11.591], [9.651, 4.77, 6.133], [9.295, 4.494, 7.705], [0.718, 6.454, 9.183], [6.132, 10.405, 5.545], [3.072, 6.178, 5.303], [7.37, 4.374, 12.638], [4.128, 8.732, 5.773], [7.008, 7.414, 7.323], [8.808, 6.131, 5.799], [6.715, 4.896, 8.087], [2.352, 7.602, 7.369], [4.728, 8.944, 16.166], [8.712, 0.802, 5.147], [10.498, 7.833, 12.741], [2.51, 1.845, 7.458], [8.856, 0.708, 9.713], [7.7, 5.524, 15.081], [8.997, 2.487, 11.988], [8.654, 1.707, 23.779], [3.305, 7.0, 19.69], [8.415, 10.433, 19.643], [2.054, 10.209, 17.864], [4.504, 3.55, 18.183], [8.624, 3.458, 21.825], [2.056, 5.254, 19.867], [7.27, 1.644, 19.958], [0.969, 8.693, 23.853], [4.432, 8.679, 20.282], [4.534, 5.204, 20.181], [1.909, 6.991, 17.934], [4.778, 5.195, 22.309], [8.657, 8.699, 23.789], [8.621, 10.446, 21.833], [9.806, 7.093, 18.194], [5.898, 3.448, 22.013], [3.408, 1.7, 23.791], [8.627, 6.957, 21.824], [4.525, 1.726, 20.122], [0.654, 6.951, 22.024], [3.113, 3.446, 19.642], [1.756, 3.545, 18.01], [4.186, 5.745, 15.784], [3.41, 8.69, 23.779], [7.368, 6.948, 23.406], [2.037, 1.644, 19.683], [10.034, 5.203, 22.31], [7.226, 5.181, 20.069], [7.282, 8.646, 19.545], [7.362, 3.453, 23.405], [3.375, 6.929, 21.831], [8.392, 6.936, 19.719], [3.227, 10.381, 19.744], [10.034, 8.698, 22.322], [3.368, 10.452, 21.834], [3.369, 3.439, 21.825], [3.408, 5.186, 23.785], [10.034, 1.701, 22.317], [0.967, 1.701, 23.848], [0.964, 5.201, 23.843], [7.365, 10.45, 23.413], [6.059, 8.653, 17.761], [9.786, 5.294, 20.157], [0.646, 3.451, 22.027], [2.119, 10.446, 23.423], [6.218, 8.696, 23.837], [0.647, 10.448, 22.039], [8.337, 3.399, 19.741], [5.836, 5.154, 18.59], [6.213, 5.199, 23.835], [9.917, 10.379, 18.162], [8.654, 5.207, 23.776], [0.536, 5.201, 18.494], [5.812, 1.72, 18.418], [4.7, 10.326, 18.382], [7.311, 6.488, 17.923], [2.117, 6.942, 23.416], [0.666, 8.71, 18.529], [1.972, 8.672, 19.983], [4.777, 1.7, 22.315], [9.796, 8.712, 20.167], [6.215, 1.706, 23.838], [7.198, 0.129, 17.927], [0.05, 1.979, 16.309], [4.786, 8.694, 22.313], [0.488, 1.834, 18.292], [5.893, 10.45, 22.029], [9.789, 1.658, 20.093], [2.118, 3.447, 23.414], [5.9, 6.945, 22.014], [5.198, 1.468, 16.481], [9.766, 3.517, 18.351], [2.052, 4.382, 14.664], [4.458, 3.37, 15.126], [1.766, 5.597, 12.382], [7.0, 3.443, 18.141], [0.203, 5.36, 16.426], [7.366, 8.382, 16.226], [8.661, 6.832, 16.402], [2.78, 1.14, 15.047], [3.755, 0.054, 16.544], [0.322, 3.72, 15.29], [9.961, 8.148, 15.388], [5.466, 7.351, 14.362], [8.682, 0.13, 15.849], [9.83, 4.744, 13.617], [1.901, 7.37, 14.434], [4.829, 6.996, 18.321], [2.317, 6.071, 15.95]]}, "structure_after_r2SCAN": {"cell_angstrom": [10.5, 10.5, 29.0], "elements": "Si Si Si O Si O Si O O O O Si Si Si Si O O Si O Si Si O O Si O Si O O Si O O Si O Si O Si Si O Si Si Si O O O O O O O O Si O O O O Si O O O O O O O O O O O O O O O O O O Hf Hf O O O O O O O O O Hf O O O O O O O O Hf O O O Hf O Hf O O Hf O Hf Hf Hf O O O Hf O O Hf Hf O O Hf O O Hf Hf O O O Hf Hf O O Hf Hf O Hf O O O O Hf Hf O O Hf O O O O Ba Ba O O O Sc O Sc Sc O Ba Ba O O O Sc", "tags": "101111000111011101011101101001101000010001110000010101001001000001010111211112112111222122212111221211221122222222112222112121111211212112121221111111111111111111", "positions_angstrom": [[0.531, 8.352, 14.248], [4.583, 10.281, 6.072], [4.555, 6.228, 10.496], [2.514, 0.694, 12.481], [9.016, 7.728, 11.981], [8.298, 4.046, 10.032], [7.96, 3.932, 8.458], [3.571, 0.845, 5.314], [2.392, 4.998, 7.576], [10.442, 0.388, 11.687], [5.729, 6.942, 9.586], [8.293, 5.368, 13.61], [2.43, 1.911, 5.831], [2.586, 1.659, 11.21], [5.024, 3.096, 10.366], [2.897, 0.859, 9.828], [4.439, 0.126, 7.675], [10.475, 1.95, 12.091], [9.932, 1.533, 7.33], [7.759, 3.404, 11.42], [9.54, 10.088, 10.652], [4.305, 6.604, 11.997], [4.771, 2.489, 8.853], [1.718, 0.804, 13.941], [5.021, 4.671, 10.304], [3.667, 1.329, 8.477], [3.13, 6.373, 9.673], [2.744, 3.464, 5.403], [8.448, 7.494, 6.629], [8.032, 6.882, 12.899], [3.817, 2.698, 11.385], [3.612, 7.319, 6.359], [0.538, 1.972, 13.614], [7.721, 10.218, 5.891], [0.664, 5.128, 5.71], [2.115, 6.365, 8.408], [6.062, 6.389, 8.098], [6.424, 2.557, 11.006], [2.249, 4.91, 5.951], [8.604, 1.15, 8.184], [9.87, 1.815, 5.727], [0.912, 9.936, 14.183], [10.48, 9.055, 9.82], [9.195, 6.929, 10.563], [9.361, 3.34, 5.389], [0.924, 1.578, 5.262], [7.606, 2.42, 7.999], [9.434, 7.773, 7.907], [8.337, 8.736, 5.589], [10.058, 7.555, 9.346], [4.711, 6.505, 7.237], [1.19, 2.572, 11.16], [7.852, 10.403, 7.503], [8.467, 9.211, 11.523], [9.651, 4.77, 6.133], [9.295, 4.494, 7.705], [0.709, 6.46, 9.149], [6.132, 10.405, 5.545], [3.072, 6.178, 5.303], [7.364, 4.418, 12.601], [4.128, 8.732, 5.773], [7.008, 7.414, 7.323], [8.808, 6.131, 5.799], [6.715, 4.896, 8.087], [2.352, 7.602, 7.369], [4.672, 9.01, 16.138], [8.712, 0.802, 5.147], [10.461, 7.906, 12.714], [2.51, 1.845, 7.458], [8.879, 0.72, 9.7], [7.648, 5.569, 15.049], [8.977, 2.488, 11.973], [8.557, 1.79, 23.751], [3.234, 7.086, 19.673], [8.346, 10.513, 19.622], [2.006, 10.252, 17.832], [4.426, 3.623, 18.124], [8.526, 3.541, 21.796], [1.966, 5.335, 19.845], [7.19, 1.722, 19.924], [0.872, 8.776, 23.824], [4.356, 8.763, 20.236], [4.441, 5.269, 20.136], [1.844, 7.071, 17.913], [4.681, 5.279, 22.28], [8.56, 8.783, 23.76], [8.524, 10.53, 21.804], [9.737, 7.183, 18.169], [5.801, 3.532, 21.984], [3.311, 1.783, 23.762], [8.53, 7.041, 21.795], [4.437, 1.814, 20.079], [0.556, 7.035, 21.995], [3.043, 3.53, 19.605], [1.682, 3.645, 17.966], [4.132, 5.849, 15.787], [3.312, 8.774, 23.751], [7.27, 7.032, 23.377], [1.959, 1.724, 19.622], [9.937, 5.287, 22.282], [7.132, 5.267, 20.051], [7.207, 8.719, 19.515], [7.265, 3.536, 23.377], [3.278, 7.012, 21.802], [8.308, 7.011, 19.703], [3.156, 10.458, 19.72], [9.937, 8.782, 22.293], [3.271, 10.536, 21.806], [3.272, 3.523, 21.797], [3.31, 5.27, 23.757], [9.937, 1.784, 22.289], [0.87, 1.785, 23.819], [0.867, 5.284, 23.814], [7.268, 10.534, 23.385], [5.998, 8.736, 17.753], [9.692, 5.376, 20.121], [0.549, 3.534, 21.998], [2.022, 10.53, 23.394], [6.121, 8.78, 23.808], [0.55, 10.532, 22.011], [8.256, 3.486, 19.717], [5.759, 5.235, 18.564], [6.116, 5.283, 23.806], [9.858, 10.464, 18.134], [8.557, 5.291, 23.747], [0.456, 5.283, 18.492], [5.749, 1.797, 18.401], [4.643, 10.402, 18.359], [7.254, 6.539, 17.89], [2.02, 7.026, 23.387], [0.594, 8.792, 18.525], [1.891, 8.752, 19.972], [4.68, 1.784, 22.286], [9.71, 8.799, 20.134], [6.118, 1.789, 23.81], [7.142, 0.196, 17.901], [-0.013, 2.046, 16.275], [4.688, 8.778, 22.284], [0.405, 1.921, 18.277], [5.796, 10.533, 22.0], [9.704, 1.746, 20.052], [2.021, 3.53, 23.385], [5.802, 7.028, 21.986], [5.181, 1.515, 16.452], [9.689, 3.606, 18.317], [2.001, 4.466, 14.685], [4.393, 3.448, 15.2], [1.752, 5.652, 12.471], [6.93, 3.528, 18.114], [0.127, 5.463, 16.4], [7.303, 8.44, 16.21], [8.611, 6.889, 16.405], [2.751, 1.215, 15.038], [3.706, 0.112, 16.537], [0.269, 3.802, 15.322], [9.874, 8.222, 15.328], [5.436, 7.417, 14.396], [8.624, 0.191, 15.835], [9.796, 4.808, 13.588], [1.838, 7.437, 14.427], [4.769, 7.082, 18.306], [2.258, 6.159, 15.985]]}, "run_times": ["melt and quench of 2 cells with the learned potential PET-MAD, 64 runs (162 atoms): 1,989 to 7,762 s each on 4 vCPUs (AMD EPYC, Intel Xeon).", "r²SCAN relaxation, 128 runs (162 atoms): 109 to 644 s each on 16 vCPUs (AMD EPYC, Intel Xeon).", "HSE06 single point, 4 runs (162 atoms): 524 to 730 s each on 16 vCPUs (AMD EPYC)."]}